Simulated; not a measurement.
{"formula": "BeO", "space_group": "P6_3mc", "property": "sound speeds, the Debye temperature, and rough estimates of the thermal conductivity", "method": {"name": "Christoffel's equation for sound, starting from the crystal as relaxed in LDA", "program": "dft", "run_in": "LDA", "by_quantity": ["Debye temperature, longitudinal speed of sound, transverse speed of sound: LDA, from the elastic constants"], "in_general": "The elastic constants, from strained cells in the ground state's own method, give the speeds and the Debye temperature. Cahill's model gives the conductivity of a glass, and Slack's formula a rough one for the crystal, with no scattering calculated and the anharmonicity guessed from Poisson's ratio. In our test on 51 measured crystals, with r²SCAN's elastic constants, Slack's was typically off by a factor of 2.6, either way. The ground state's own program gives the stresses. Our own scripts fit the elastic constants to them, and apply the published formulas."}, "values": {"longitudinal_sound_speed_of_a_polycrystal_in_km/s": 12.0, "shear_sound_speed_of_a_polycrystal_in_km/s": 7.23, "Debye_mean_of_the_sound_speeds_in_km/s": 7.99, "highest_sound_speed_in_any_direction_in_km/s": 12.74, "lowest_sound_speed_in_any_direction_in_km/s": 6.81, "acoustic_impedance_of_a_polycrystal_in_MRayl": 37.5, "Debye_temperature_from_the_elastic_constants_in_K": 1264, "least_lattice_thermal_conductivity_at_300_K_by_Cahill's_model_in_W/(m_K)": 1.97, "lattice_thermal_conductivity_at_300_K_by_Slack's_formula_in_W/(m_K)": 113.6}, "structure": {"cell": {"a": 2.665, "c": 4.329}, "sites": [["Be", "2b", "1/3", "2/3", 0], ["O", "2b", "1/3", "2/3", 0.3775]], "relaxed_in": "LDA", "starting_structure": "a measured one from the Crystallography Open Database"}, "notes_on_the_results": {"notes": ["Sound, from the elastic constants by the DFT code's LDA: in a polycrystal 12.00 km/s lengthwise and 7.23 in shear, from a bulk modulus of 232 GPa, a shear modulus of 163 GPa and a density of 3.12 g/cm³. Its acoustic impedance is 37.5 MRayl.", "The three waves' speeds in km/s are 12.19, 7.26 and 6.81 along a; 12.74, 6.81 and 6.81 along c. Over all directions they range from 6.81 to 12.74.", "Debye temperature: 1264 K, from a mean speed of 7.99 km/s, which is over the single crystal's directions and weights the slowest waves most.", "Cahill's model gives 1.97 W/(m K) at 300 K for the conductivity that its lattice would have as a glass, which is roughly the least that it could have.", "Slack's formula gives 110 W/(m K) at 300 K, for 4 atoms in the primitive cell and a Grüneisen parameter of 1.34, which is only guessed from Poisson's ratio, 0.21. No scattering of phonons was calculated."]}, "run_times": {"this_calculation": ["LDA relaxation in a fixed cell for the elastic constants, 4 runs (4 atoms, 847 k-points): from 3 s (3 steps) to 16 s (4 steps) on 4 vCPUs (Intel Xeon), summing to 34 s."]}}